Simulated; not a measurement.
{"formula": "ScCo", "space_group": "Pm-3m", "property": "core-level shift in X-ray photoemission", "of": {"line": "Co 2p", "reference": "CoTe₂, in space group 164"}, "method": {"name": "r²SCAN without spin–orbit coupling, with a core electron lifted to the Fermi level on one atom in a supercell of 32 atoms, and the valence electrons relaxed (ΔSCF). Our own script subtracts the reference crystal's result", "program": "VASP 6.6.1", "known_error": "Our only tests on magnets were ten lines of Fe, Co, Ni, NiO, Co₃Sn₂S₂, CuBi₂O₄ and VN (to which r²SCAN gives moments), of which divalent Cu's lay 1.5 eV below the measured one, and the others from 0.7 below to 0.4 above, while in ionic oxides without moments most lines were about 1 eV too high."}, "notes": ["A positive shift is a higher binding energy than the reference's. The initial-state part is from the level's depth in the ground state, and the screening part is positive where the hole is screened less well than in the reference. Satellites, vibrations and surfaces are left out.", "The level's depth is from the crystal's own cell, and the screening part from two runs of the supercell with the same settings, with the hole and without. There the hole's atom is a species of its own, and the others may have softer PAW files.", "The reference was calculated at its structure as relaxed in r²SCAN+rVV10.", "The remaining notes are on the crystal's structure and ground state.", "r²SCAN can give a metal moments that are too large, or that the real one lacks, and can choose the wrong order."], "caution": "Some of these results are doubtful; see the notes after them.", "structure": {"cell": {"a": 3.138}, "sites": [["Sc", "1a", 0, 0, 0], ["Co", "1b", 0.5, 0.5, 0.5]], "relaxed_in": "r²SCAN", "starting_structure": "a measured one from the Crystallography Open Database"}, "values": {"binding_energy_from_the_fermi_level_eV": 778.09, "binding_energy_shift_eV": 0.03, "initial_state_part_eV": 0.09, "screening_part_eV": -0.06, "counted_from": "the Fermi level", "reference_counted_from": "the Fermi level"}, "ground_state": {"method": "r²SCAN", "program": "our DFT code", "energy_above_hull_meV_per_atom": 0, "magnetic_order": "antiferromagnetic"}, "notes_on_the_results": {"notes": ["The spins were started in the crystal's antiferromagnetic order. The reference, CoTe₂, is calculated with no moments allowed, so any shift includes what the moments themselves do. The calculated moment on Co, if it is real, would split the line into a multiplet. That is left out, since the level is averaged over both spins, so a spectrum's tallest peak may lie elsewhere. The hole changes its atom's valence moment from 1.2 to 0.3 μB. A real line then has satellites, and this is the energy of its best screened part.", "The remaining notes are on the crystal's structure and ground state.", "In its magnetic order, a distortion strains the crystal by up to 1.5%, which is averaged out in the structure that is given."]}, "run_times": {"this_property": ["VASP, r²SCAN ground state with its core levels, 2 runs: 1.9 min (3 atoms, 3,600 k-points) and 5.2 min (4 atoms, 3,388 k-points, spin-polarised) on 16 vCPUs (AMD EPYC).", "VASP, r²SCAN ΔSCF core-level binding energy from a ground state and a core-hole run, 2 runs: 18 min (54 atoms, 25 k-points) and 27 min (32 atoms, 75 k-points, spin-polarised) on 16 vCPUs (AMD EPYC).", "Together these used 14 vCPU-hours.", "Its runs, timed or not, include those on its reference."]}}